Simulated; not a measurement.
{"formula": "C12H24Si3", "space_group": "Fdd2", "property": "orbital make-up of the electronic states", "method": {"name": "r²SCAN+rVV10, with Löwdin's projections of the states", "program": "our DFT code", "known_error": "In our tests on 61 crystals, our DFT code and VASP agreed within 0.05 eV on a centre and 1 point on a share nine times in ten, but another choice of orbitals often changes a share by 10 to 60% of itself, and typically moves a centre by 0.1 eV, or by 0.3 for an early metal's d and 0.7 for a metal's p."}, "notes": ["Our DFT code projects the states on free atoms' orbitals, made orthogonal by Löwdin's method, and our own script averages over energy, so counts and shares are approximate.", "A shell's centre is the mean energy of the middle 80% of its filled states, over all its element's atoms, and its marks are the means around their 10% and 90% points. Its count includes its share of the bonds, so a formally empty shell has one too.", "Energies are from the valence-band top, and states are counted down to −12 eV, or −17 for Si 3p and C 2p. A shell may have gaps between its marks, so its centre is a mean and needn't be a level. Weight in a distant band can pull a mark far out, and the centre too.", "The shares of the highest filled and the lowest empty state are means over any states that are degenerate with them. Those within 0.3 eV can differ, since a flatter band nearby can outweigh that state.", "The rest of the states lies in shells that aren't named, such as most elements' outer s, or in no orbital, as between the atoms.", "The remaining notes are on the crystal's structure and ground state.", "In a crystal of molecules, the gap in r²SCAN+rVV10 was typically 35 to 45% narrower than by G₀W₀ in our tests."], "values": {"filled_shells": {"Si 3p": {"electrons_per_atom": 1.9, "centre_eV": null, "lower_mark_eV": null, "upper_mark_eV": -1.0}, "C 2p": {"electrons_per_atom": 3.5, "centre_eV": -2.69, "lower_mark_eV": -5.5, "upper_mark_eV": -0.3}, "H 1s": {"electrons_per_atom": 0.8, "centre_eV": -5.07, "lower_mark_eV": -11.3, "upper_mark_eV": -2.2}}, "shares_within_0.3_eV_of_the_valence_band_top_percent": {"C 2p": 91, "Si 3p": 3, "H 1s": 3, "the rest": 3}, "shares_within_0.3_eV_of_the_conduction_band_bottom_percent": {"C 2p": 67, "Si 3p": 13, "H 1s": 3, "the rest": 17}, "shares_of_the_highest_filled_state_percent": {"C 2p": 91, "Si 3p": 4, "H 1s": 3, "the rest": 3}, "shares_of_the_lowest_empty_state_percent": {"C 2p": 64, "Si 3p": 13, "H 1s": 4, "the rest": 19}}, "structure": {"cell": {"a": 18.302, "b": 30.57, "c": 5.721}, "sites": [["Si", "8a", 0, 0, 0], ["Si", "16b", 0.0657, 0.1753, 0.7759], ["C", "16b", -0.006, 0.1563, 0.984], ["C", "16b", 0.0269, 0.2129, 0.5512], ["C", "16b", 0.0459, 0.0416, 0.1867], ["C", "16b", 0.0672, 0.4732, 0.3109], ["C", "16b", 0.1137, 0.4548, 0.1935], ["C", "16b", 0.1098, 0.127, 0.636], ["H", "16b", 0.0046, 0.0588, 0.2898], ["H", "16b", 0.0067, 0.243, 0.631], ["H", "16b", 0.019, 0.3027, -0.038], ["H", "16b", 0.0186, 0.141, 0.1375], ["H", "16b", 0.0411, 0.3171, 0.544], ["H", "16b", 0.0404, 0.3682, 0.3988], ["H", "16b", 0.0676, 0.2212, 0.4188], ["H", "16b", 0.0686, 0.1058, 0.5572], ["H", "16b", 0.0764, 0.0655, 0.084], ["H", "16b", 0.0831, 0.0256, 0.3094], ["H", "16b", 0.1023, 0.3869, 0.7486], ["H", "16b", 0.1098, 0.3575, 0.0132]], "relaxed_in": "r²SCAN+rVV10", "starting_structure": "a measured one from the Crystallography Open Database"}, "ground_state": {"method": "r²SCAN+rVV10", "program": "our DFT code", "energy_above_hull_meV_per_atom": 142, "magnetic_order": "none"}, "notes_on_the_results": {"notes": ["Part of Si 3p lies far down, among the s bands, which pull its lower mark down to −11.3 eV, and can pull its centre too, which comes out at −4.06 eV, so neither is given as a value.", "The remaining notes are on the crystal's structure and ground state.", "Its volume ends 8% smaller than in the measured structure from which it began. The calculation leaves out thermal and zero-point expansion."]}, "run_times": {"this_property": ["Our DFT code, r²SCAN+rVV10 single point with density of states (78 atoms, 5×5×5 k-mesh, 11×11×11 k-mesh for the density of states): 11 min on 16 vCPUs (AMD EPYC)."]}}